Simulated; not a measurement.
{"formula": "HfRuGa", "space_group": "P-62m", "property": "Mössbauer parameters", "of": {"nucleus": "99Ru"}, "method": {"name": "r²SCAN", "program": "dft", "known_error": "In our tests its isomer shifts missed 11 measured ones by 0.06 mm/s on average, of a range of 1.9."}, "notes": ["The parameters are for atoms at rest. Velocities are for the γ ray of 89.4 keV. The coupling is eQVzz, for the excited level's tabulated quadrupole moment Q of +231 mb (Stone, IAEA, INDC(NDS)-0833, 2021).", "The isomer shift is against Ru metal, from the density at the nucleus by a straight line that is fitted to the measured shifts of 11 sites. Four of those are complex ions, which we calculated in salts of our own choice. We haven't compared this nucleus's calculated couplings with measured ones.", "Spin–orbit coupling is left out, which can move the gradients at and beside Hf. In our tests it moved some heavy elements' by next to nothing, and Bi's in Bi₂Se₃ by over half."], "values": {"sites": {"Ru": {"isomer_shift_mm_per_s": -0.29, "quadrupole_coupling_mm_per_s": 0.59, "Vzz_1e21_V_per_m2": 7.55, "asymmetry": 0.07, "Vzz_axis": "along c"}}}, "structure": {"cell": {"a": 7.04, "c": 3.373}, "sites": [["Hf", "3f", 0.4027, 0, 0], ["Ru", "3g", 0.7411, 0, 0.5], ["Ga", "1a", 0, 0, 0], ["Ga", "2d", "1/3", "2/3", 0.5]], "relaxed_in": "r²SCAN", "starting_structure": "a calculated one, made by putting other elements into a structure from the Materials Project or the Crystallography Open Database and relaxing it with the learned potential PET-OMat"}, "ground_state": {"method": "r²SCAN", "program": "dft", "energy_above_hull_meV_per_atom": 0, "magnetic_order": "none"}, "notes_on_the_results": {"notes": ["By Löwdin's projections, Ru's d orbitals hold 7.36 electrons, and dxy + dx²−y² − (dxz + dyz)/2 − dz² is +0.03, with z along the axis of Vzz. These counts move charge from anions to cations, so they compare only between sites with like neighbours, and to about 0.03 electron. A positive imbalance makes Vzz more positive, but uneven p orbitals, which aren't counted, often outweigh it."]}, "run_times": {"this_property": ["r²SCAN single point with electric field gradients (9 atoms, 3,456 k-points): 22 s on 16 vCPUs (AMD EPYC).", "r²SCAN single point with electric field gradients (9 atoms, 1,539 k-points): 51 s on 4 vCPUs (AMD EPYC).", "r²SCAN single point (9 atoms, 735 k-points): 39 s on 4 vCPUs (AMD EPYC).", "Together these used 12 vCPU-minutes."]}}